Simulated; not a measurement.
{"formula": "PbCuAsS3", "space_group": "Pmn2_1", "property": "the electronic and static permittivities, Born charges and optical vibrations at Γ", "method": {"name": "the dielectric response, starting from the crystal as relaxed in r²SCAN+rVV10", "program": "our DFT code", "run_in": "r²SCAN+rVV10", "as_run": ["Our DFT code calculated the response to a field by perturbation theory in r²SCAN, and the vibrations at Γ from displacements in r²SCAN+rVV10, for the relaxed crystal."], "by_quantity": ["birefringence: r²SCAN, of the electrons alone, at long wavelengths; in size", "electronic permittivity: r²SCAN", "refractive index: r²SCAN, of the electrons alone, at long wavelengths"], "in_general": "Perturbation theory gives the electronic permittivity and, except in most magnets, the Born charges. Where it can't take the ground state's functional, another stands in. Harmonic vibrations give the ions' part. Against measurements, r²SCAN's electronic permittivity was typically 5% off (HSE06's 2%), at worst 31% high or 66% low, and the top frequency 3%. Across 120 crystals, r²SCAN's static permittivity was typically 4% off below 20, and 21% above. Our DFT code gives the electrons' response and force constants. A repeat uses VASP. Our own scripts take slopes where runs give only forces or Berry phases, impose symmetry and sum rules, find the modes, and apply Gonze and Lee's formulas."}, "notes": ["Our DFT code calculated the response to a field by perturbation theory in r²SCAN, and the vibrations at Γ from displacements in r²SCAN+rVV10, for the relaxed crystal."], "caution": "Some of these results are doubtful; see the notes after them.", "values": {"electronic_permittivity": "8.8 (in r²SCAN)", "static_permittivity": 19.6, "refractive_index": "2.967 (in r²SCAN)", "birefringence": "0.097 (in r²SCAN)", "lowest_optical_vibration_at_Γ_in_cm⁻¹": 40, "highest_vibration_at_Γ_without_the_longitudinal_shift_in_cm⁻¹": 370, "highest_vibration_at_Γ_with_the_longitudinal_shift_in_cm⁻¹": 371}, "structure": {"cell": {"a": 7.597, "b": 8.057, "c": 8.775}, "sites": [["Pb", "2a", 0, 0.0557, 0], ["Pb", "2a", 0, 0.4193, 0.306], ["Cu", "4b", 0.2406, 0.2243, 0.735], ["As", "2a", 0, 0.0022, 0.4682], ["As", "2a", 0, 0.5652, 0.8825], ["S", "2a", 0, 0.2507, 0.5883], ["S", "2a", 0, 0.7204, 0.1028], ["S", "4b", 0.2253, 0.0541, 0.3029], ["S", "4b", 0.2294, 0.3945, 0.9461]], "relaxed_in": "r²SCAN+rVV10", "starting_structure": "a measured one from the Crystallography Open Database"}, "notes_on_the_results": {"notes": ["Electronic permittivity ε∞, with the ions held: 8.83 along a, 9.08 along b and 8.50 along c, with a mean of 8.80. Well below the gap and above the vibrations, the mean gives a refractive index of 2.967, and the birefringence is 0.097. In r²SCAN, whose gaps are usually too narrow, the least direct gap is only 1.03 eV, and spin–orbit coupling is left out, so the index and the figures that follow from it may be far off.", "Born charges in e, as means over directions, with their range over an element's sites: Pb +3.57 to +4.15, Cu +0.37, As +1.79 to +2.00, S −2.33 to −1.56.", "Static permittivity, with the ions free and the cell held: 21.1 along a, 20.7 along b and 17.1 along c, with a mean of 19.6. Of the 10.8 that the ions add to the mean, 2.65 comes from the vibration at 127 cm⁻¹ (kinetic energy 88% S), 1.30 from that at 58 cm⁻¹ (74% Pb and 12% Cu) and 1.24 from that at 63 cm⁻¹ (48% Pb, 22% Cu, 18% As and 12% S). The lowest vibration that adds 0.1 or more is at 50 cm⁻¹ (92% Pb), and adds 0.25. The polar vibrations' mean frequency, weighted by what each adds and taken over inverse squares, is 82 cm⁻¹.", "Optical vibrations at Γ, without the longitudinal shift, run from 40 to 370 cm⁻¹, and number 69. The lowest one's kinetic energy is 81% Pb and 10% As, and the highest one's 76% S and 24% As. With the field that a long polar wave brings, the highest frequency in any direction is 371 cm⁻¹."], "on_the_method": {"caveats": ["In r²SCAN, whose gaps are usually too narrow, the least direct gap is only 1.03 eV, and spin–orbit coupling is left out, so the index and the figures that follow from it may be far off."]}}, "run_times": {"this_calculation": ["Our DFT code, r²SCAN+rVV10 finite-difference Γ-point phonons with their ground state (24 atoms, 54 k-points): 23 min on 16 vCPUs (AMD EPYC).", "Our DFT code, r²SCAN DFPT permittivity and Born charges with their ground state (24 atoms, 54 k-points, 360-point k-mesh for the field's response in a reduced basis): 17 min on 32 vCPUs (Intel Xeon).", "Together these used 15 vCPU-hours."]}}